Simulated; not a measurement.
{"material": "TaNi2", "space_group": "I4/mmm (139)", "method": "Plane-wave PAW DFT in our DFT code, on a perfect, fully ordered crystal, which may really be disordered, or stable only at another pressure or temperature. The main method, r²SCAN, relaxed it at 0 K within its space group, and searched its primitive cell for a lower electronic or magnetic state. Its Fermi surface is in r²SCAN, PBEsol, LAK (the meta-GGA of Lebeda, Aschebrock and Kümmel), HSE06 and r²SCAN with spin–orbit coupling, all from that structure and any moments, with no further search. Spin–orbit coupling is left out unless it's named. The interpolated bands were cut into sheets at a row of energies, for a thermal mean at 295 K, and Chambers's formula was summed over the electrons' semiclassical orbits on them, without magnetic breakdown. Except in any section on phonons, the scattering isn't calculated. Every state is assumed to have either the same mean free path λ or the same relaxation time, whose size then cancels from the weak-field Hall coefficient.", "definitions": "The Hall tensor R is that of E = (R B) × J, and is negative for electrons. Its mean is a third of its trace. The Hall density is 1/|eR|, from that mean, and counts the carriers only for a single round pocket. ρλ is the resistivity times an equal path, and its mean is that of the mean conductivity. The Hall mobility is the size of the mean R over the mean resistivity, so in an anisotropic metal it mixes directions. It's left out where the anisotropy is extreme, or puts it above the mobility for every choice of axes. The ballistic conductance is per area of the named plane. x lies along a, y in the plane of a and b, and z at right angles to both.", "tests": "Our tests, as shares of a Hall tensor's largest component (or of 0.5e-10 m³/C, if that is more), for assumed scattering: in the main method, finer meshes and sheets moved about 4,000 metals' tensors at 0 K by a median 0.3%, about one in 100 by over 10%, and the worst by 56%. Our own sum over the triangles stands in for the orbits where the usual sheets failed, where ρλ differs over tenfold between directions, or where the tensors at 0 and 295 K lie very far apart. In PBEsol, VASP with BoltzTraP2 repeated 131 cells of up to 8 atoms within a median 2.5% for equal paths and 5% for equal times, though a tenth were over about 20% off, and the worst 73%. The finer settings moved the mean transverse magnetoresistance at 100 T nm by a median 0.3% of itself and up to 20%, where it's over 0.001%. HSE06's k-mesh is twice as coarse as the others', and neither it nor the phonons' meshes were tested.", "lab_check": "Our Hall coefficients missed their lab check, which was fixed beforehand for equal paths. In 15 nonmagnetic compounds at room temperature, two of them silicides and none an aluminide, the main method's differed from the measured ones by a median 59%, with one sign wrong, and 5 of 14 elements' signs were wrong too. For equal times the compounds' differed by 57%, with no sign wrong. With the phonons' own scattering they differed by 39%, with no sign wrong, in the 14 that gave a value. Most of the measurements are of films or were read off figures, and three doubtful ones were left out. Other studies of three of our worst misses, which we looked for only afterwards, differ from those used by up to tenfold and lie nearer to ours, so these figures may overstate our errors up to twofold.", "series": ["The Ni–Ta system: Hall coefficients"], "doubts": ["Some of these results are doubtful; see the notes after them."], "with_the_phonons'_scattering": {"method": "The linearised Boltzmann equation was solved at 295 K, at each functional's own 0 K lattice and without spin–orbit coupling, with harmonic phonons and their couplings from density-functional perturbation theory. It leaves out thermal expansion, anharmonicity, defects and all other scattering. The mean free path is ρλ over the resistivity, averaged over three axes.", "by_method": {"RPBE": {"Hall_coefficient_1e-10_m3_C": {"field along a": 3.71, "field along c": 3.6, "mean": 3.68}, "resistivity_uohm_cm": {"along a": 17.4, "along c": 20.1, "mean": 18.2}, "mean_free_path_nm": 7.51, "Hall_mobility_cm2_V_s": 20.0, "cell_lengths_A": [3.196, 3.196, 7.966]}}, "no_result": {"r²SCAN": "Its harmonic phonons have imaginary modes, of up to 1.6i meV, beside which the scattering has no converged value.", "PBEsol": "Its harmonic phonons have imaginary modes, of up to 2.1i meV, beside which the scattering has no converged value."}, "the_resistivity's_lab_check": "This method missed its lab check. At room temperature the main method differed from the measured phonon-limited resistivities of 10 compounds by a factor of 1.6 on average (7 too low). Studies of one compound can differ by 70%. It differed from 16 less certain values, most of which include defects' resistance, by a factor of 1.9 on average (15 too low)."}, "Hall_coefficient_at_295_K_for_assumed_scattering_1e-10_m3_C": {"r²SCAN": {"equal_mean_free_paths": {"field along a": 0.796, "field along c": 1.27, "mean": 0.954}, "equal_relaxation_times": {"field along a": 2.69, "field along c": 2.2, "mean": 2.53}}, "PBEsol": {"equal_mean_free_paths": {"field along a": 0.784, "field along c": 1.3, "mean": 0.957}, "equal_relaxation_times": {"field along a": 2.76, "field along c": 2.36, "mean": 2.62}}, "LAK": {"equal_mean_free_paths": {"field along a": 0.863, "field along c": 1.3, "mean": 1.01}, "equal_relaxation_times": {"field along a": 2.65, "field along c": 2.1, "mean": 2.47}}, "HSE06": {"equal_mean_free_paths": {"field along a": 0.837, "field along c": 1.12, "mean": 0.93}, "equal_relaxation_times": {"field along a": 2.19, "field along c": 1.75, "mean": 2.05}}, "r²SCAN with spin–orbit coupling": {"equal_mean_free_paths": {"field along a": 0.772, "field along c": 1.26, "mean": 0.933}, "equal_relaxation_times": {"field along a": 2.66, "field along c": 2.17, "mean": 2.5}}}, "its_mean_for_equal_paths": {"sign": "All 5 methods with a value have it positive, though they share that assumption.", "range_across_methods_1e-10_m3_C": 0.08, "as_percent_of_their_mean_size": 8.4}, "from_that_mean": {"r²SCAN": {"sign": "as of holes", "Hall_density_1e22_per_cm3": 6.54, "Hall_density_per_atom": 0.844, "Hall_mobility_for_each_nm_of_path_cm2_V_s": 0.71}, "PBEsol": {"sign": "as of holes", "Hall_density_1e22_per_cm3": 6.52, "Hall_density_per_atom": 0.842, "Hall_mobility_for_each_nm_of_path_cm2_V_s": 0.736}, "LAK": {"sign": "as of holes", "Hall_density_1e22_per_cm3": 6.19, "Hall_density_per_atom": 0.799, "Hall_mobility_for_each_nm_of_path_cm2_V_s": 0.716}, "HSE06": {"sign": "as of holes", "Hall_density_1e22_per_cm3": 6.71, "Hall_density_per_atom": 0.866, "Hall_mobility_for_each_nm_of_path_cm2_V_s": 0.676}, "r²SCAN with spin–orbit coupling": {"sign": "as of holes", "Hall_density_1e22_per_cm3": 6.69, "Hall_density_per_atom": 0.863, "Hall_mobility_for_each_nm_of_path_cm2_V_s": 0.69}}, "by_band_in_r²SCAN_for_equal_paths": {"about": "The bands near the Fermi level, upwards in energy, but for those with next to no part. Two that a screw axis sticks together on a face of the zone count as one.", "bands": [{"percent_of_the_conductivity": 100.0, "part_of_the_mean_Hall_coefficient_1e-10_m3_C": 0.954}]}, "magnetoresistance": {"about": "The rise of the resistivity in a field, in % and to no finer than 0.001, for equal paths. It depends only on the field times the path. A mean is over fields and currents along x, y and z. These values have no lab check.", "transverse_mean": {"r²SCAN": {"100 T nm": 0.27, "1000 T nm": 17.0}, "PBEsol": {"100 T nm": 0.28, "1000 T nm": 17.0}, "LAK": {"100 T nm": 0.26, "1000 T nm": 16.0}, "HSE06": {"100 T nm": 0.27, "1000 T nm": 17.0}, "r²SCAN with spin–orbit coupling": {"100 T nm": 0.27, "1000 T nm": 17.0}}, "longitudinal_mean": {"r²SCAN": {"100 T nm": 0.14, "1000 T nm": 8.2}, "PBEsol": {"100 T nm": 0.15, "1000 T nm": 8.7}, "LAK": {"100 T nm": 0.13, "1000 T nm": 7.8}, "HSE06": {"100 T nm": 0.13, "1000 T nm": 8.0}, "r²SCAN with spin–orbit coupling": {"100 T nm": 0.14, "1000 T nm": 8.3}}, "in_r²SCAN_at_100_T_nm": {"field along x": {"current along x": 0.13, "current along y": 0.28, "current along z": 0.33}, "field along y": {"current along x": 0.28, "current along y": 0.13, "current along z": 0.33}, "field along z": {"current along x": 0.2, "current along y": 0.2, "current along z": 0.16}}}, "Fermi_surface": {"r²SCAN": {"rho_lambda_1e-16_ohm_m2": {"along a": 12.4, "along c": 16.3, "mean": 13.4}, "mean_speed_1e5_m_s": 4.98, "ballistic_conductance_1e15_S_m2": {"(001)": 0.485, "(100)": 0.556, "(110)": 0.613, "(101)": 0.554, "(111)": 0.605}}, "PBEsol": {"rho_lambda_1e-16_ohm_m2": {"along a": 12.1, "along c": 15.1, "mean": 13.0}, "mean_speed_1e5_m_s": 4.71, "ballistic_conductance_1e15_S_m2": {"(001)": 0.516, "(100)": 0.572, "(110)": 0.627, "(101)": 0.57, "(111)": 0.62}}, "LAK": {"rho_lambda_1e-16_ohm_m2": {"along a": 12.5, "along c": 19.0, "mean": 14.1}, "mean_speed_1e5_m_s": 5.0, "ballistic_conductance_1e15_S_m2": {"(001)": 0.431, "(100)": 0.541, "(110)": 0.598, "(101)": 0.535, "(111)": 0.589}}, "HSE06": {"rho_lambda_1e-16_ohm_m2": {"along a": 12.7, "along c": 16.6, "mean": 13.8}, "mean_speed_1e5_m_s": 6.36, "ballistic_conductance_1e15_S_m2": {"(001)": 0.476, "(100)": 0.543, "(110)": 0.596, "(101)": 0.542, "(111)": 0.588}}, "r²SCAN with spin–orbit coupling": {"rho_lambda_1e-16_ohm_m2": {"along a": 12.4, "along c": 16.5, "mean": 13.5}, "mean_speed_1e5_m_s": 4.86, "ballistic_conductance_1e15_S_m2": {"(001)": 0.48, "(100)": 0.554, "(110)": 0.609, "(101)": 0.552, "(111)": 0.601}}}, "at_0_K": {"Hall_coefficient_1e-10_m3_C": {"r²SCAN": {"equal_mean_free_paths": {"field along a": 0.781, "field along c": 1.26, "mean": 0.942}, "equal_relaxation_times": {"field along a": 2.69, "field along c": 2.2, "mean": 2.52}}}, "largest_change_of_a_component_with_finer_meshes_and_sheets_in_r²SCAN": {"equal_mean_free_paths": {"1e-10_m3_C": 0.001, "percent_of_the_largest_component": 0.1}, "equal_relaxation_times": {"1e-10_m3_C": 0.005, "percent_of_the_largest_component": 0.2}}}, "copper_calculated_likewise": {"Hall_coefficient_at_295_K_1e-10_m3_C": {"with_the_phonons'_scattering": {"r²SCAN": -0.399, "PBEsol": -0.389, "RPBE": -0.477}, "equal_mean_free_paths": {"r²SCAN": -0.357, "PBEsol": -0.358, "LAK": -0.35, "HSE06": -0.375}, "equal_relaxation_times": {"r²SCAN": -0.452, "PBEsol": -0.453, "LAK": -0.444, "HSE06": -0.472}}, "transverse_magnetoresistance_at_100_T_nm_percent": {"r²SCAN": 0.027, "PBEsol": 0.027, "LAK": 0.027, "HSE06": 0.028}}, "structure_in_r²SCAN": {"conventional_cell": {"lengths_A": [3.1452, 3.1452, 7.827], "angles_deg": [90.0, 90.0, 90.0]}, "primitive_vectors_A": [[-1.5726, 1.5726, 3.9135], [1.5726, -1.5726, 3.9135], [1.5726, 1.5726, -3.9135]], "fractional_sites": [["Ta", 0.0, 0.0, 0.0], ["Ni", 0.3336, 0.3336, 0.0], ["Ni", 0.6664, 0.6664, 0.0]]}, "notes_on_the_results": {"doubts": ["Its lattice has imaginary harmonic phonons at 295 K in r²SCAN and PBEsol, of up to 2.1i meV. Whether the real crystal keeps this structure wasn't calculated. In PBEsol the program warned that its phonons hadn't converged with their meshes."]}, "run_times": ["r²SCAN relaxation of the crystal, with a search for lower electronic states, in our DFT code (3 atoms): 372 s on 32 vCPUs (AMD EPYC 9755).", "r²SCAN Fermi sheets at 295 K, with their orbits in a magnetic field, in our DFT code (3 atoms): 22 s on 16 vCPUs (AMD EPYC).", "r²SCAN Fermi sheets at 0 K, with their orbits in a magnetic field, in our DFT code, 2 runs (3 atoms): 16 to 30 s each on 16 vCPUs (AMD EPYC).", "PBEsol Fermi sheets at 295 K, with their orbits in a magnetic field, in our DFT code (3 atoms): 12 s on 16 vCPUs (AMD EPYC 9R45).", "LAK Fermi sheets at 295 K, with their orbits in a magnetic field, in our DFT code (3 atoms): 23 s on 16 vCPUs (AMD EPYC).", "HSE06 Fermi sheets at 295 K, with their orbits in a magnetic field, in our DFT code (3 atoms): 54 s on 16 vCPUs (Intel Xeon).", "r²SCAN with spin–orbit coupling Fermi sheets at 295 K, with their orbits in a magnetic field, in our DFT code (3 atoms): 34 s on 16 vCPUs (AMD EPYC 9R45).", "r²SCAN phonons and their Hall coefficient, in our DFT code (3 atoms): 2,634 s on 32 vCPUs (Intel Xeon).", "PBEsol relaxation of the crystal, with a search for lower electronic states, in our DFT code (3 atoms): 133 s on 32 vCPUs (AMD EPYC).", "PBEsol phonons and their Hall coefficient, in our DFT code (3 atoms): 863 s on 32 vCPUs (Intel Xeon).", "RPBE relaxation of the crystal, with a search for lower electronic states, in our DFT code (3 atoms): 253 s on 32 vCPUs (AMD EPYC 9755).", "RPBE phonons and their Hall coefficient, in our DFT code (3 atoms): 729 s on 32 vCPUs (AMD EPYC)."]}